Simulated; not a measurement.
{"material": "amorphous Ti₀.₈Hf₀.₂O₂ on monolayer MoS₂", "family": "amorphous insulators on monolayer channels", "design": {"channel": "MoS2", "host": "Ti", "guest": "Hf", "share": 0.2, "nitrogen": 0}, "what": "one periodic stack of amorphous Ti₀.₈Hf₀.₂O₂ and monolayer MoS₂, with two interfaces", "formula": "Hf8Mo12Ti32H8O84S24", "method": "A stack is periodic, with one perfect trigonal prismatic sheet of 12 formula units between the two faces of a film of the insulator. The film was melted and quenched alone by the learned potential PET-MAD, with every mass set to 25 u, and four hydrogens on each face, which extra anions balance (two H₂O in an oxide). Restraints kept it within 21 Å, the anions apart, and each hydrogen on an anion near its face. That potential, with D3's dispersion, laid the sheet on the film and set the stack's height. Then r²SCAN+rVV10 relaxed its atoms for up to about eight steps at Γ, and r²SCAN at one other k-point lined up the sheet and the film's middle by the potentials at their atoms. The insulator's edges are medians over 6 cells of the glass alone, which PET-MAD quenched and r²SCAN relaxed. They are from PBE0 with 1/ε∞ of exact exchange, in one snapshot of PET-MAD's zero-point and 300 K vibrations. The sheet is cut from the 2H crystal, as r²SCAN+rVV10 relaxes that. Its edges are the free sheet's in HSE06, each moved as spin–orbit coupling moves r²SCAN's. The code is our DFT code, but for the crystal, the spin–orbit shifts and the glass's ε∞, which are VASP's.", "check_against_measurements": {"summary": "This method failed its check, against 20 barriers for holes by photoemission on MoS₂ and WS₂ of one or more layers. A change of insulator was 1.31 eV off (root mean square), where 0.5 was allowed and predicting no change gives 1.28. The values were 1.0 eV off, and the worst, one each of TiO₂ and ZnO, 2.5 eV. Three changes of channel on silica were 0.95 eV off, against 0.57. Six conduction edges by internal photoemission were from 0.4 eV too low to 1.4 eV too high. These figures are from before hydrogen was tethered to the anions in the melt. The channel's gap, which the barrier for electrons subtracts, is unchecked, as are the density, the permittivity and the bonds.", "properties": {}}, "caveats": ["The barriers rest on the dipoles of the film's faces, which the potential and the assumed amount of hydrogen set, and the standard errors leave that out. The potential feels no long-range field, and nothing keeps a film unpolarised. So a stack's barriers are for the film's middle, between faces whose own can differ by 2 eV. An insulator that is grown on a sheet may meet it quite differently, and its screening of the sheet's gap isn't included.", "A stack has a gap if r²SCAN gives it over 0.3 eV at its one k-point. The others are averaged in, and the mean is unsound if they are the majority.", "By our own rule, a cell is partly crystallised if its cations' strongest Bragg peak is over half a perfect crystal's. Glassy ones have 0.15 to 0.4 of it, and some lie between.", "The hybrid's gaps of these glasses can miss those of real films by about 2 eV either way. Silica's is 9.9 eV against a measured 8.9 (Afanas'ev and Stesmans, 2000).", "The quick quench leaves defects in some films, such as molecules of water, or silicon with under four anions."], "against_photoemission": "This very pair wasn't compared. In the check's TiO₂ on monolayer MoS₂, the barrier for holes is within 0.1 eV of one group's measured value. In the check's TiO₂ on multilayer MoS₂, the barrier for holes is 2.49 eV above one group's measured value. Those two groups' measurements conflict by about 2.5 eV, once the calculated change with thickness is allowed for. This design may miss by another amount.", "this_stack": {"electron_barrier_ev": 0.95, "hole_barrier_ev": 1.768, "r2scan_gap_at_one_k_point_ev": 2.005}, "mean_of_all_stacks": {"electron_barrier_ev": 0.654, "hole_barrier_ev": 2.063, "percent_with_a_gap": 100.0}, "partly_crystallised": false, "strongest_bragg_peak_of_the_cations": 0.187, "closest_pair_across_without_hydrogen": {"atoms": "S–O", "angstrom": 2.77}, "hydrogens_on_no_anion": 0, "oxygens_with_two_or_more_hydrogens": 1, "quench_ps": 13.8, "structure_from_learned_potential": {"lattice_angstrom": [[11.0, 0.0, 0.0], [-5.5, 9.526, 0.0], [0.0, 0.0, 23.839]], "sites_fractional": [["Mo", 0.1561, 0.6438, 0.0618], ["S", 0.8188, 0.3058, 0.9982], ["S", 0.8225, 0.3103, 0.1273], ["Mo", 0.3229, 0.9772, 0.0617], ["S", 0.9894, 0.6442, 0.997], ["S", 0.9896, 0.6445, 0.1271], ["Mo", 0.1571, 0.1442, 0.0617], ["S", 0.823, 0.8106, 0.9961], ["S", 0.8231, 0.8115, 0.1267], ["Mo", 0.3235, 0.4773, 0.0619], ["S", 0.9905, 0.1448, 0.9964], ["S", 0.989, 0.1448, 0.1259], ["Mo", 0.4889, 0.8093, 0.0618], ["S", 0.1566, 0.4774, 0.9966], ["S", 0.1564, 0.4773, 0.1269], ["Mo", 0.4891, 0.3106, 0.0622], ["S", 0.1568, 0.9775, 0.9964], ["S", 0.1573, 0.9773, 0.1264], ["Mo", 0.6564, 0.6446, 0.0616], ["S", 0.3237, 0.3114, 0.9966], ["S", 0.3224, 0.3108, 0.1273], ["Mo", 0.8228, 0.9769, 0.0612], ["S", 0.4894, 0.6432, 0.9966], ["S", 0.4899, 0.6437, 0.127], ["Mo", 0.6536, 0.1415, 0.0628], ["S", 0.3225, 0.8102, 0.9966], ["S", 0.3224, 0.8106, 0.127], ["Mo", 0.8225, 0.477, 0.062], ["S", 0.4894, 0.1442, 0.9969], ["S", 0.4879, 0.1439, 0.1276], ["Mo", 0.9898, 0.8112, 0.0617], ["S", 0.6565, 0.477, 0.997], ["S", 0.6567, 0.4788, 0.1269], ["Mo", 0.9894, 0.3105, 0.0617], ["S", 0.655, 0.9767, 0.9966], ["S", 0.6561, 0.9758, 0.1272], ["O", 0.1211, 0.3822, 0.6197], ["O", 0.86, 0.0742, 0.875], ["O", 0.808, 0.2304, 0.7815], ["Ti", 0.4296, 0.0507, 0.6274], ["O", 0.5162, 0.3412, 0.3771], ["Ti", 0.4143, 0.7351, 0.806], ["O", 0.4046, 0.1004, 0.7948], ["O", 0.3496, 0.0613, 0.2638], ["O", 0.6636, 0.2424, 0.2937], ["Hf", 0.9003, 0.284, 0.8554], ["O", 0.4274, 0.9165, 0.6859], ["O", 0.321, 0.0773, 0.6954], ["O", 0.9663, 0.3609, 0.4127], ["O", 0.5347, 0.25, 0.6035], ["O", 0.6523, 0.8326, 0.6441], ["O", 0.677, 0.6038, 0.7515], ["Ti", 0.9746, 0.1678, 0.3653], ["O", 0.5284, 0.3714, 0.2577], ["Ti", 0.3429, 0.8994, 0.3967], ["Ti", 0.4574, 0.3724, 0.6297], ["Hf", 0.0302, 0.6917, 0.3523], ["Ti", 0.1245, 0.942, 0.6591], ["Hf", 0.1498, 0.9361, 0.4762], ["O", 0.5694, 0.6582, 0.4207], ["Ti", 0.5425, 0.536, 0.4884], ["O", 0.3292, 0.542, 0.8037], ["O", 0.8587, 0.4649, 0.7242], ["Ti", 0.1446, 0.4052, 0.7729], ["O", 0.1145, 0.3622, 0.5119], ["O", 0.4817, 0.3468, 0.7048], ["Ti", 0.517, 0.681, 0.6002], ["Ti", 0.5092, 0.2155, 0.4365], ["O", 0.0419, 0.7772, 0.5296], ["O", 0.2669, 0.7323, 0.3547], ["O", 0.3157, 0.8893, 0.4768], ["Hf", 0.1399, 0.016, 0.2931], ["O", 0.9558, 0.1525, 0.4523], ["O", 0.5264, 0.7313, 0.5254], ["O", 0.3284, 0.1323, 0.459], ["O", 0.072, 0.6492, 0.6521], ["O", 0.9458, 0.6645, 0.8002], ["Ti", 0.7648, 0.7204, 0.418], ["O", 0.7862, 0.5137, 0.5755], ["O", 0.3701, 0.3975, 0.4574], ["Hf", 0.6229, 0.9404, 0.7117], ["O", 0.3566, 0.6888, 0.6085], ["O", 0.8415, 0.6701, 0.3639], ["O", 0.6692, 0.1353, 0.8669], ["O", 0.0715, 0.0644, 0.2264], ["O", 0.1329, 0.0952, 0.7717], ["O", 0.9473, 0.4959, 0.3135], ["Ti", 0.7798, 0.1839, 0.4474], ["O", 0.1653, 0.2671, 0.3961], ["Ti", 0.3774, 0.6573, 0.3914], ["O", 0.7171, 0.2929, 0.4049], ["O", 0.2984, 0.2163, 0.3194], ["O", 0.2521, 0.5748, 0.4437], ["O", 0.1594, 0.8935, 0.3936], ["Ti", 0.9708, 0.6591, 0.5854], ["O", 0.7942, 0.083, 0.672], ["O", 0.9179, 0.446, 0.8989], ["O", 0.913, 0.1313, 0.5718], ["O", 0.5148, 0.7344, 0.7447], ["O", 0.4529, 0.0773, 0.372], ["O", 0.9588, 0.2647, 0.3078], ["O", 0.1021, 0.0836, 0.5112], ["Ti", 0.4895, 0.2285, 0.3062], ["O", 0.4807, 0.8479, 0.4173], ["Ti", 0.8124, 0.2951, 0.339], ["O", 0.7049, 0.5793, 0.8628], ["O", 0.961, 0.9033, 0.8485], ["O", 0.5888, 0.1226, 0.4798], ["Ti", 0.1817, 0.5742, 0.6315], ["O", 0.5189, 0.5142, 0.5661], ["Ti", 0.1295, 0.2534, 0.6673], ["Ti", 0.3309, 0.2135, 0.7603], ["O", 0.265, 0.7677, 0.7888], ["Ti", 0.8486, 0.9811, 0.6221], ["O", 0.9923, 0.0258, 0.3391], ["Ti", 0.821, 0.2764, 0.7002], ["Ti", 0.6883, 0.3403, 0.5501], ["O", 0.8427, 0.3262, 0.5115], ["O", 0.0666, 0.2613, 0.8273], ["Ti", 0.6805, 0.9725, 0.8451], ["Ti", 0.3337, 0.9422, 0.7462], ["O", 0.0813, 0.8161, 0.2868], ["Ti", 0.6106, 0.1781, 0.7973], ["O", 0.0592, 0.54, 0.5597], ["Ti", 0.3531, 0.3609, 0.3711], ["O", 0.0073, 0.2861, 0.715], ["O", 0.0434, 0.4758, 0.803], ["O", 0.2558, 0.3417, 0.7238], ["O", 0.4139, 0.3584, 0.8049], ["O", 0.918, 0.8815, 0.4504], ["O", 0.8221, 0.8722, 0.5618], ["Ti", 0.0609, 0.4967, 0.4638], ["Hf", 0.4717, 0.5204, 0.744], ["O", 0.7204, 0.9957, 0.4857], ["O", 0.7779, 0.1126, 0.376], ["Hf", 0.5106, 0.9069, 0.503], ["O", 0.2494, 0.9665, 0.6013], ["Ti", 0.7722, 0.5312, 0.7816], ["Ti", 0.8901, 0.9938, 0.5011], ["O", 0.0298, 0.0529, 0.659], ["O", 0.1411, 0.8465, 0.7242], ["O", 0.4644, 0.5428, 0.6595], ["O", 0.534, 0.957, 0.788], ["O", 0.033, 0.6267, 0.435], ["O", 0.5827, 0.3602, 0.4964], ["O", 0.8354, 0.3155, 0.6219], ["Ti", 0.9617, 0.3237, 0.5692], ["Ti", 0.9706, 0.0477, 0.8112], ["O", 0.7314, 0.611, 0.4766], ["Ti", 0.1687, 0.2579, 0.4748], ["O", 0.7792, 0.9642, 0.7785], ["O", 0.5396, 0.7986, 0.8654], ["O", 0.9658, 0.7962, 0.6348], ["O", 0.3694, 0.5198, 0.3434], ["O", 0.6284, 0.1614, 0.7123], ["O", 0.1926, 0.5555, 0.7099], ["O", 0.6619, 0.3523, 0.8123], ["O", 0.5108, 0.9882, 0.5802], ["Hf", 0.0666, 0.6338, 0.7421], ["O", 0.2775, 0.2623, 0.6202], ["H", 0.3692, 0.9916, 0.249], ["H", 0.0137, 0.477, 0.2942], ["H", 0.6242, 0.4289, 0.2457], ["H", 0.0176, 0.1099, 0.2336], ["H", 0.7531, 0.5676, 0.8946], ["H", 0.6081, 0.5044, 0.8669], ["H", 0.9781, 0.5351, 0.8811], ["H", 0.972, 0.8273, 0.8321]]}, "structure_after_r2scan": {"lattice_angstrom": [[11.0, 0.0, 0.0], [-5.5, 9.526, 0.0], [0.0, 0.0, 23.839]], "sites_fractional": [["Mo", 0.1858, 0.6227, 0.0495], ["S", 0.853, 0.2893, 0.9828], ["S", 0.8532, 0.2883, 0.1138], ["Mo", 0.3519, 0.9553, 0.0501], ["S", 0.0198, 0.6243, 0.9844], ["S", 0.0192, 0.6225, 0.1153], ["Mo", 0.1863, 0.1226, 0.0498], ["S", 0.8523, 0.7883, 0.9838], ["S", 0.8528, 0.7913, 0.1152], ["Mo", 0.3525, 0.4554, 0.0496], ["S", 0.0217, 0.1219, 0.9831], ["S", 0.018, 0.1248, 0.1127], ["Mo", 0.5182, 0.7884, 0.0493], ["S", 0.1878, 0.4578, 0.9829], ["S", 0.1846, 0.4547, 0.1144], ["Mo", 0.518, 0.2883, 0.0511], ["S", 0.186, 0.9557, 0.9842], ["S", 0.186, 0.9562, 0.1155], ["Mo", 0.6859, 0.623, 0.0502], ["S", 0.3536, 0.289, 0.9844], ["S", 0.3509, 0.2888, 0.1161], ["Mo", 0.8524, 0.9562, 0.0484], ["S", 0.5193, 0.6217, 0.9842], ["S", 0.5184, 0.6224, 0.1153], ["Mo", 0.6849, 0.1219, 0.0486], ["S", 0.3516, 0.7893, 0.9839], ["S", 0.3521, 0.7883, 0.1153], ["Mo", 0.8531, 0.4563, 0.0494], ["S", 0.5163, 0.1225, 0.9848], ["S", 0.5198, 0.1212, 0.1157], ["Mo", 0.0193, 0.79, 0.05], ["S", 0.6838, 0.4541, 0.9862], ["S", 0.6871, 0.4563, 0.116], ["Mo", 0.02, 0.2896, 0.0477], ["S", 0.6837, 0.9543, 0.9837], ["S", 0.6859, 0.9561, 0.1143], ["O", 0.1018, 0.3749, 0.631], ["O", 0.8605, 0.0928, 0.8752], ["O", 0.8018, 0.2385, 0.7893], ["Ti", 0.4217, 0.056, 0.6267], ["O", 0.5051, 0.3482, 0.3808], ["Ti", 0.4159, 0.7518, 0.8096], ["O", 0.392, 0.1043, 0.7944], ["O", 0.3537, 0.0807, 0.261], ["O", 0.6617, 0.2598, 0.2995], ["Hf", 0.8992, 0.3065, 0.8605], ["O", 0.4263, 0.9262, 0.6858], ["O", 0.3156, 0.0795, 0.6926], ["O", 0.9613, 0.3602, 0.4185], ["O", 0.5249, 0.2546, 0.6117], ["O", 0.6427, 0.8426, 0.6449], ["O", 0.6809, 0.6082, 0.7568], ["Ti", 0.9684, 0.1743, 0.3651], ["O", 0.5288, 0.3882, 0.2616], ["Ti", 0.3333, 0.9121, 0.4047], ["Ti", 0.4468, 0.3758, 0.6328], ["Hf", 0.0208, 0.7084, 0.366], ["Ti", 0.1182, 0.9507, 0.6603], ["Hf", 0.1771, 0.9483, 0.5004], ["O", 0.5333, 0.6541, 0.4172], ["Ti", 0.4982, 0.5588, 0.4916], ["O", 0.3361, 0.559, 0.8109], ["O", 0.8593, 0.4709, 0.7332], ["Ti", 0.1531, 0.4259, 0.7818], ["O", 0.1031, 0.3573, 0.5184], ["O", 0.4737, 0.3524, 0.7109], ["Ti", 0.5074, 0.6788, 0.6059], ["Ti", 0.5146, 0.2306, 0.4414], ["O", 0.0192, 0.7706, 0.5329], ["O", 0.2458, 0.7432, 0.3624], ["O", 0.3163, 0.8828, 0.4886], ["Hf", 0.1423, 0.0333, 0.2884], ["O", 0.9484, 0.1496, 0.4535], ["O", 0.5118, 0.7267, 0.5274], ["O", 0.3408, 0.1379, 0.4715], ["O", 0.0659, 0.6521, 0.6579], ["O", 0.9457, 0.6827, 0.8051], ["Ti", 0.7222, 0.6961, 0.4168], ["O", 0.776, 0.5246, 0.5846], ["O", 0.3515, 0.3923, 0.4617], ["Hf", 0.621, 0.9508, 0.7136], ["O", 0.3475, 0.6815, 0.6154], ["O", 0.8197, 0.6583, 0.3673], ["O", 0.6585, 0.1449, 0.8713], ["O", 0.0684, 0.04, 0.2152], ["O", 0.1217, 0.1276, 0.7563], ["O", 0.9513, 0.5159, 0.324], ["Ti", 0.7741, 0.1854, 0.4492], ["O", 0.1564, 0.2625, 0.3984], ["Ti", 0.3528, 0.6614, 0.3916], ["O", 0.7183, 0.3082, 0.4098], ["O", 0.2932, 0.2308, 0.3188], ["O", 0.2433, 0.578, 0.4495], ["O", 0.1479, 0.8922, 0.4171], ["Ti", 0.9623, 0.6574, 0.5906], ["O", 0.7981, 0.0916, 0.6773], ["O", 0.8538, 0.4607, 0.8794], ["O", 0.898, 0.1292, 0.574], ["O", 0.5145, 0.7448, 0.7481], ["O", 0.4318, 0.0823, 0.3722], ["O", 0.9597, 0.285, 0.3121], ["O", 0.0856, 0.0739, 0.5118], ["Ti", 0.486, 0.2412, 0.309], ["O", 0.4669, 0.849, 0.419], ["Ti", 0.8128, 0.3125, 0.344], ["O", 0.6885, 0.5769, 0.8679], ["O", 0.9894, 0.9421, 0.8425], ["O", 0.5759, 0.1052, 0.4684], ["Ti", 0.1684, 0.5688, 0.638], ["O", 0.483, 0.5039, 0.5691], ["Ti", 0.1173, 0.2478, 0.6836], ["Ti", 0.3323, 0.2303, 0.7614], ["O", 0.2638, 0.7794, 0.7902], ["Ti", 0.8396, 0.9818, 0.6225], ["O", 0.9906, 0.0435, 0.3308], ["Ti", 0.8204, 0.2835, 0.7059], ["Ti", 0.6951, 0.3456, 0.5634], ["O", 0.8335, 0.3191, 0.5183], ["O", 0.0682, 0.2777, 0.8334], ["Ti", 0.6801, 0.9905, 0.8484], ["Ti", 0.3286, 0.9501, 0.7459], ["O", 0.0892, 0.8402, 0.3025], ["Ti", 0.6005, 0.183, 0.8008], ["O", 0.0515, 0.5395, 0.5659], ["Ti", 0.3417, 0.3684, 0.3728], ["O", 0.0027, 0.2929, 0.7272], ["O", 0.0498, 0.4941, 0.8134], ["O", 0.2629, 0.3764, 0.7274], ["O", 0.3996, 0.3636, 0.8107], ["O", 0.8495, 0.8676, 0.4423], ["O", 0.8152, 0.8694, 0.5637], ["Ti", 0.051, 0.4947, 0.4708], ["Hf", 0.4767, 0.5341, 0.7502], ["O", 0.7177, 0.0043, 0.4916], ["O", 0.7722, 0.1222, 0.377], ["Hf", 0.5095, 0.9099, 0.5044], ["O", 0.2406, 0.9763, 0.5952], ["Ti", 0.7713, 0.5361, 0.7915], ["Ti", 0.8751, 0.9829, 0.4997], ["O", 0.0203, 0.0525, 0.6573], ["O", 0.135, 0.8569, 0.727], ["O", 0.4856, 0.5579, 0.6655], ["O", 0.5295, 0.9658, 0.7901], ["O", 0.0126, 0.6167, 0.4435], ["O", 0.5971, 0.3418, 0.5052], ["O", 0.8256, 0.32, 0.6279], ["Ti", 0.9568, 0.3186, 0.5746], ["Ti", 0.9674, 0.0732, 0.8091], ["O", 0.6742, 0.5939, 0.4804], ["Ti", 0.1504, 0.2503, 0.477], ["O", 0.7766, 0.9762, 0.7812], ["O", 0.5425, 0.8141, 0.8681], ["O", 0.9643, 0.8001, 0.6384], ["O", 0.3377, 0.5183, 0.3445], ["O", 0.6293, 0.1681, 0.7171], ["O", 0.1835, 0.5614, 0.717], ["O", 0.6314, 0.3511, 0.8092], ["O", 0.5129, 0.0038, 0.5798], ["Hf", 0.0628, 0.6459, 0.7481], ["O", 0.2666, 0.2674, 0.6308], ["H", 0.3745, 0.007, 0.2534], ["H", 0.0232, 0.5033, 0.3059], ["H", 0.6249, 0.4449, 0.2498], ["H", 0.9981, 0.0674, 0.2135], ["H", 0.7194, 0.526, 0.8927], ["H", 0.5869, 0.5165, 0.8673], ["H", 0.9346, 0.553, 0.875], ["H", 0.9754, 0.8507, 0.8284]]}, "definitions": "The barrier for holes is the channel's valence edge less the insulator's, and that for electrons is the insulator's conduction edge less the channel's. By our own rule, the glass's valence edge passes over one filled level for every 20 anions, which in oxides usually puts it 0.2 to 0.7 eV under the highest, and with nitrogen can put it further. Its conduction edge passes over up to as many empty levels that are spread over fewer than ten atoms.", "run_times": ["r²SCAN and HSE06 on the channel in our DFT code, 2 runs (3 to 12 atoms): 8 to 30 s each on 16 vCPUs (AMD EPYC, Intel Xeon).", "melt, quench and vibrations of the glass with PET-MAD, 6 runs (105 atoms): 1,801 to 2,863 s each on 4 vCPUs (AMD EPYC).", "r²SCAN relaxation of the glass in our DFT code, 6 runs (105 atoms): 238 to 705 s each on 16 vCPUs (AMD EPYC, Intel Xeon).", "levels of the glass in our DFT code, once with HSE06 and twice with dielectric-dependent PBE0, 6 runs (105 atoms): 349 to 1,155 s each on 16 vCPUs (AMD EPYC, Intel Xeon).", "melt and quench of the film with PET-MAD, 16 runs (132 atoms): 1,575 to 3,360 s each on 4 vCPUs (AMD EPYC).", "relaxation of the sheet on the film with PET-MAD and D3, 16 runs (168 atoms): 433 to 799 s each on 4 vCPUs (AMD EPYC).", "r²SCAN+rVV10 relaxation of the stack in our DFT code, 16 runs (168 atoms): 80 to 182 s each on 16 vCPUs (AMD EPYC, Intel Xeon)."]}